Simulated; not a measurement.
{"formula": "W3MoS8", "space_group": "P-6m2", "property": "infrared spectrum", "method": {"name": "r²SCAN+rVV10, from the harmonic vibrations at Γ and the Born charges, with the response to a field in r²SCAN", "program": "dft", "known_error": "In our tests of r²SCAN on 200 measured infrared and Raman lines of 41 crystals, half of the frequencies were within 1.6% and nine in ten within 7%, soft ones worst, but no intensity was compared with a measurement."}, "notes": ["By symmetry, the optical modes are 5A1′ + 5E″, seen in Raman spectra alone; 6A2″, seen in infrared spectra alone; and 6E′, seen in both Raman and infrared spectra.", "Only a few kinds of bond are examined in naming a mode's motion, so it may also stretch others.", "The lines are at their harmonic, transverse frequencies. Stability away from Γ wasn't calculated. Intensities are areas, averaged over directions and for a mole of the formula as it's written. A relative one has the largest as 100, and is null where symmetry forbids the line. Brackets give the direction of the field that is absorbed. Only the main shares of the kinetic energy are given.", "The values leave out spin–orbit coupling."], "caution": "Some of these results are doubtful; see the notes after them.", "structure": {"cell": {"a": 3.171, "c": 24.954}, "sites": [["W", "1a", 0, 0, 0], ["W", "2h", "1/3", "2/3", 0.2503], ["Mo", "1b", 0, 0, 0.5], ["S", "2g", 0, 0, 0.1876], ["S", "2g", 0, 0, 0.3129], ["S", "2h", "1/3", "2/3", 0.0626], ["S", "2h", "1/3", "2/3", 0.4376]], "relaxed_in": "r²SCAN+rVV10", "starting_structure": "a calculated one from the Alexandria database"}, "values": {"infrared_active_lines": 12, "strongest_line_cm-1": 384, "its_intensity_km_per_mol": 38.7, "total_intensity_km_per_mol": 72.3, "highest_polar_longitudinal_frequency_cm-1": 473, "lines": [{"frequency_cm-1": 18, "symmetry": "E″", "relative_intensity": null, "raman_active": true, "kinetic_energy": "W 74%, S 26%"}, {"frequency_cm-1": 19, "symmetry": "E′ (⊥ c)", "relative_intensity": 0, "raman_active": true, "kinetic_energy": "W 49%, S 30%, Mo 20%"}, {"frequency_cm-1": 27, "symmetry": "E′ (⊥ c)", "relative_intensity": 0, "raman_active": true, "kinetic_energy": "W 39%, S 32%, Mo 29%"}, {"frequency_cm-1": 31, "symmetry": "A1′", "relative_intensity": null, "raman_active": true, "kinetic_energy": "W 75%, S 25%"}, {"frequency_cm-1": 34, "symmetry": "A2″ (∥ c)", "relative_intensity": 0, "raman_active": false, "kinetic_energy": "W 50%, S 30%, Mo 20%"}, {"frequency_cm-1": 47, "symmetry": "A2″ (∥ c)", "relative_intensity": 0, "raman_active": false, "kinetic_energy": "W 38%, S 32%, Mo 30%"}, {"frequency_cm-1": 286, "symmetry": "E″", "relative_intensity": null, "raman_active": true, "kinetic_energy": "S 100%", "motion": "stretches Mo–S"}, {"frequency_cm-1": 296, "symmetry": "E″", "relative_intensity": null, "raman_active": true, "kinetic_energy": "S 100%", "motion": "stretches W–S"}, {"frequency_cm-1": 297, "symmetry": "E′ (⊥ c)", "relative_intensity": 0, "raman_active": true, "kinetic_energy": "S 100%", "motion": "stretches W–S"}, {"frequency_cm-1": 298, "symmetry": "E″", "relative_intensity": null, "raman_active": true, "kinetic_energy": "S 100%", "motion": "stretches W–S"}, {"frequency_cm-1": 356, "symmetry": "E′ (⊥ c)", "relative_intensity": 54, "raman_active": true, "kinetic_energy": "S 74%, W 26%", "motion": "stretches W–S"}, {"frequency_cm-1": 356, "symmetry": "E″", "relative_intensity": null, "raman_active": true, "kinetic_energy": "S 74%, W 26%", "motion": "stretches W–S"}, {"frequency_cm-1": 356, "symmetry": "E′ (⊥ c)", "relative_intensity": 0, "raman_active": true, "kinetic_energy": "S 74%, W 26%", "motion": "stretches W–S"}, {"frequency_cm-1": 384, "symmetry": "E′ (⊥ c)", "relative_intensity": 100, "raman_active": true, "kinetic_energy": "S 60%, Mo 40%", "motion": "stretches Mo–S"}, {"frequency_cm-1": 412, "symmetry": "A1′", "relative_intensity": null, "raman_active": true, "kinetic_energy": "S 100%", "motion": "stretches Mo–S"}, {"frequency_cm-1": 422, "symmetry": "A1′", "relative_intensity": null, "raman_active": true, "kinetic_energy": "S 100%", "motion": "stretches W–S"}, {"frequency_cm-1": 423, "symmetry": "A2″ (∥ c)", "relative_intensity": 0, "raman_active": false, "kinetic_energy": "S 100%", "motion": "stretches W–S"}, {"frequency_cm-1": 426, "symmetry": "A1′", "relative_intensity": null, "raman_active": true, "kinetic_energy": "S 100%", "motion": "stretches W–S"}, {"frequency_cm-1": 438, "symmetry": "A2″ (∥ c)", "relative_intensity": 18, "raman_active": false, "kinetic_energy": "S 74%, W 26%", "motion": "stretches W–S"}, {"frequency_cm-1": 440, "symmetry": "A1′", "relative_intensity": null, "raman_active": true, "kinetic_energy": "S 75%, W 25%", "motion": "stretches W–S"}, {"frequency_cm-1": 442, "symmetry": "A2″ (∥ c)", "relative_intensity": 0, "raman_active": false, "kinetic_energy": "S 75%, W 25%", "motion": "stretches W–S"}, {"frequency_cm-1": 473, "symmetry": "A2″ (∥ c)", "relative_intensity": 13, "raman_active": false, "kinetic_energy": "S 61%, Mo 39%", "motion": "stretches Mo–S"}]}, "ground_state": {"method": "r²SCAN+rVV10", "program": "dft", "energy_above_hull_meV_per_atom": 0, "magnetic_order": "none"}, "notes_on_the_results": {"notes": ["The Born charges, as means over directions and each element's atoms, are −0.39 for W, −0.73 for Mo and 0.24 for S.", "The lowest vibration at Γ, at 18 cm⁻¹, is too near zero to tell whether the crystal would distort.", "The remaining notes are on the crystal's structure and ground state.", "The crystal's relaxation began in space group P3m1 with 12 atoms in the primitive cell, and ended within 0.03 Å of the higher symmetry of space group P-6m2.", "At its size, the gap in r²SCAN+rVV10 is typically 20 to 40% too narrow, by our tests, and can be under half the real one."]}, "run_times": {"this_property": ["r²SCAN+rVV10 finite-difference Γ-point phonons with their ground state (12 atoms, 162 k-points): 58 s on 16 vCPUs (AMD EPYC).", "r²SCAN DFPT permittivity and Born charges with their ground state (12 atoms, 162 k-points, further k-points of its own for the field's response): 23 s on 16 vCPUs (AMD EPYC).", "Together these used 22 vCPU-minutes."]}}